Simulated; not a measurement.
{"formula": "VCl2", "space_group": "P-3m1", "property": "band gap and magnetic moments under pressure", "method": {"name": "r²SCAN+U+rVV10 (U = 1 eV on V), from cells of slightly less and more volume with the shape and atoms relaxed, at 0 K", "program": "dft", "known_error": "In our tests of r²SCAN on nine mostly stiff crystals without moments, the gap's dE/d ln V was on average 1.0 eV from the measured one and its dE/dP 7 meV per GPa, though a soft crystal's error per GPa can be many times that, and those tests say nothing of a magnet's slopes."}, "notes": ["Its molecules, chains or layers are only weakly bound to one another, so the modulus, and any slope per GPa, is rough.", "The remaining notes are on the crystal's structure and ground state.", "In our tests on five chlorides and bromides, the gap in r²SCAN with a U was up to 1.5 eV too narrow.", "r²SCAN+U+rVV10 can choose the wrong magnetic order, or give one to a crystal that really has none."], "caution": "Some of these results are doubtful; see the notes after them.", "values": {"gap_slope_with_pressure_meV_per_GPa": -8.1, "gap_slope_with_log_volume_eV": 0.18, "least_direct_gap_slope_with_log_volume_eV": 0.18, "log_moment_slope_with_log_volume": 0.06, "hydrostatic_bulk_modulus_GPa": 22.2}, "measured": ["Measured: bulk modulus 22.5 GPa."], "structure": {"cell": {"a": 3.585, "c": 5.802}, "sites": [["V", "1a", 0, 0, 0], ["Cl", "2d", "1/3", "2/3", 0.2395]], "relaxed_in": "r²SCAN+U+rVV10 (U = 1 eV on V)", "starting_structure": "a calculated one from the Materials Project"}, "ground_state": {"method": "r²SCAN+U+rVV10", "program": "dft", "energy_above_hull_meV_per_atom": 0, "band_gap_eV": 3.24, "magnetic_order": "antiferromagnetic"}, "notes_on_the_results": {"notes": ["With 2% less and more volume (steps of 0.02 in ln V), and the shape and atoms relaxed, in the same magnetic order, the pressure changes by +0.49 and −0.40 GPa, which is a bulk modulus of 22.2 GPa. Each 1% of volume changes a by 0.16% and c by 0.68%.", "The r²SCAN+U+rVV10 gap changes by −4 meV when squeezed and by +3 meV when stretched, so dE/d ln V is 0.18 eV and dE/dP is −8.1 meV per GPa.", "The gap stays direct, so the least direct gap has nearly the same slope.", "The integral of the spin density's size, which is 1.01 μB per atom, changes by −0.12% when squeezed and by +0.11% when stretched, so d ln m/d ln V is 0.06.", "A slope of under 1 eV in the volume is within the method's error, so even its sign is unsure.", "The remaining notes are on the crystal's structure and ground state.", "A non-collinear magnetic order, of which none was calculated, is likely to be lower.", "In its magnetic order, a distortion strains the crystal by up to 0.7% and shifts atoms by up to 0.03 Å, which is averaged out in the structure that is given."]}, "run_times": {"this_property": ["r²SCAN+U+rVV10 relaxation in a fixed cell, 9 runs (12 atoms, 144 k-points, spin-polarised): from 10 s (1 step) to 24 s (4 steps) on 16 vCPUs (AMD EPYC), summing to 2.7 min.", "r²SCAN+U+rVV10 single point with band energies, 3 runs (12 atoms, 144 k-points, spin-polarised): from 14 s (bands at 54 k-points) to 14 s (bands at 55 k-points) on 16 vCPUs (AMD EPYC), summing to 42 s.", "Together these used 54 vCPU-minutes."]}}